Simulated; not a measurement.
{"formula": "K4SnSb2F14", "space_group": "P-1", "property": "spin–orbit splittings at the band edges", "method": {"name": "r²SCAN with spin–orbit coupling", "program": "dft", "known_error": "In our tests on 11 semiconductors with no atom heavier than tellurium, r²SCAN's split-off energies were typically 5% under the measured ones (in Carrier and Wei, arXiv:cond-mat/0403409), while its gaps are usually too narrow, and its spin splittings have had only one test against measurement (Sakano et al., arXiv:1205.3005)."}, "notes": ["The bands, and so the gap, were made self-consistent with spin–orbit coupling, with no atom moved.", "The crystal has an inversion, which with time reversal keeps every level twofold, so no band's spins are split.", "Coordinates of k are in the reciprocal axes of the conventional cell.", "The remaining notes are on the crystal's structure and ground state.", "The gap of a halide in r²SCAN is typically 25 to 35% too narrow, by our tests."], "values": {"r²SCAN_gap_without_the_coupling_eV": 4.82, "r²SCAN_gap_with_the_coupling_eV": 4.81, "valence_top_at": "zone-boundary point k = (0.5, −0.5, 0)", "conduction_bottom_at": "zone-boundary point k = (0.5, −0.5, 0)", "valence_spin_splitting_meV": 0, "valence_spin_splitting_coefficient_α_eV_Å": 0, "conduction_spin_splitting_meV": 0, "conduction_spin_splitting_coefficient_α_eV_Å": 0}, "structure": {"cell": {"a": 6.728, "b": 7.431, "c": 7.586, "alpha": 92.57, "beta": 91.72, "gamma": 115.79}, "sites": [["K", "2i", 0.1481, 0.2665, 0.5855], ["K", "2i", 0.2844, 0.5519, 0.1434], ["Sn", "1a", 0, 0, 0], ["Sb", "2i", 0.3965, 0.8136, 0.6892], ["F", "2i", 0.061, 0.7697, 0.0546], ["F", "2i", 0.0803, 0.623, 0.6716], ["F", "2i", 0.1481, 0.1381, 0.2293], ["F", "2i", 0.2772, 0.9377, 0.4948], ["F", "2i", 0.2803, 0.1272, 0.8801], ["F", "2i", 0.4027, 0.5719, 0.8134], ["F", "2i", 0.4304, 0.662, 0.484]], "relaxed_in": "r²SCAN", "starting_structure": "a measured one from the Crystallography Open Database"}, "ground_state": {"method": "r²SCAN", "program": "dft", "energy_above_hull_meV_per_atom": 0, "magnetic_order": "none"}, "notes_on_the_results": {"notes": ["Without the coupling, neither edge is a threefold level that lies clear of the other bands, so no split-off energy is given."]}, "run_times": {"this_property": ["r²SCAN+SOC single point with band energies (21 atoms, 36 k-points, with a search for the band edges over many further k-points): 24 s on 16 vCPUs (AMD EPYC)."]}}